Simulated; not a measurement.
{"formula": "BaHf2O5", "space_group": "C2/m", "property": "electric field gradients and quadrupole couplings", "method": {"name": "r²SCAN", "program": "dft", "known_error": "In our tests on 74 crystals, 83 quadrupole couplings of various elements lay typically 10% from the measured ones, and within 25% four times in five, though small ones can be far off."}, "notes": ["The gradients are for atoms at rest. Vzz is the tensor's principal value of largest size. A coupling is the size of eQVzz/h, for the isotope's tabulated quadrupole moment Q (Stone, IAEA, INDC(NDS)-0833, 2021). A site's number counts its element's sites in the structure's order.", "Spin–orbit coupling is left out, which can move the gradients at and beside Hf. In our tests it moved some heavy elements' by next to nothing, and Bi's in Bi₂Se₃ by over half.", "The remaining notes are on the crystal's structure and ground state.", "The gap in r²SCAN is typically 20 to 30% too narrow, by our tests."], "caution": "Some of these results are doubtful; see the notes after them.", "values": {"sites": {"Ba1": {"Vzz_1e21_V_per_m2": 11.0, "asymmetry": 0.36, "isotope": "137Ba", "quadrupole_coupling_size_MHz": 63.0, "highest_NQR_line_MHz": 32.1}, "Ba2": {"Vzz_1e21_V_per_m2": 11.9, "asymmetry": 0.66, "isotope": "137Ba", "quadrupole_coupling_size_MHz": 67.7, "highest_NQR_line_MHz": 36.2}, "Hf1": {"Vzz_1e21_V_per_m2": -17.2, "asymmetry": 0.9, "isotope": "177Hf", "quadrupole_coupling_size_MHz": 1402, "highest_NQR_line_MHz": 275}, "Hf2": {"Vzz_1e21_V_per_m2": -5.34, "asymmetry": 0.12, "isotope": "177Hf", "quadrupole_coupling_size_MHz": 435, "highest_NQR_line_MHz": 93.1}, "Hf3": {"Vzz_1e21_V_per_m2": 30.5, "asymmetry": 0.73, "isotope": "177Hf", "quadrupole_coupling_size_MHz": 2486, "highest_NQR_line_MHz": 502}, "O1": {"Vzz_1e21_V_per_m2": -2.45, "asymmetry": 0.81, "Vzz_axis": "along b", "isotope": "17O", "quadrupole_coupling_size_MHz": 1.51, "highest_NQR_line_MHz": 0.413}, "O2": {"Vzz_1e21_V_per_m2": -0.87, "asymmetry": 0.35, "Vzz_axis": "along b (towards a neighbouring Hf)", "isotope": "17O", "quadrupole_coupling_size_MHz": 0.538, "highest_NQR_line_MHz": 0.158}, "O3": {"Vzz_1e21_V_per_m2": -2.37, "asymmetry": 0.07, "Vzz_axis": "at 85° to its shortest bond (to Hf)", "isotope": "17O", "quadrupole_coupling_size_MHz": 1.47, "highest_NQR_line_MHz": 0.439}, "O4": {"Vzz_1e21_V_per_m2": 1.67, "asymmetry": 0.82, "Vzz_axis": "along b", "isotope": "17O", "quadrupole_coupling_size_MHz": 1.04, "highest_NQR_line_MHz": 0.282}, "O5": {"Vzz_1e21_V_per_m2": 1.72, "asymmetry": 0.84, "Vzz_axis": "at 86° to its shortest bond (to Hf)", "isotope": "17O", "quadrupole_coupling_size_MHz": 1.06, "highest_NQR_line_MHz": 0.289}, "O6": {"Vzz_1e21_V_per_m2": -1.73, "asymmetry": 0.35, "Vzz_axis": "towards a neighbouring Hf", "isotope": "17O", "quadrupole_coupling_size_MHz": 1.07, "highest_NQR_line_MHz": 0.314}, "O7": {"Vzz_1e21_V_per_m2": 2.48, "asymmetry": 0.39, "Vzz_axis": "at 88° to its shortest bond (to Hf)", "isotope": "17O", "quadrupole_coupling_size_MHz": 1.54, "highest_NQR_line_MHz": 0.448}, "O8": {"Vzz_1e21_V_per_m2": 0.124, "asymmetry": 0.1, "Vzz_axis": "at 17° to its shortest bond (to Hf)", "isotope": "17O", "quadrupole_coupling_size_MHz": 0.077, "highest_NQR_line_MHz": 0.023}}}, "structure": {"cell": {"a": 18.239, "b": 4.098, "c": 9.808, "beta": 102.3}, "sites": [["Ba", "2a", 0, 0, 0], ["Ba", "4i", 0.1484, 0, 0.4995], ["Hf", "4i", 0.2919, 0, 0.1292], ["Hf", "4i", 0.3421, 0, 0.8177], ["Hf", "4i", 0.462, 0, 0.2918], ["O", "2d", 0, 0.5, 0.5], ["O", "4i", 0.0379, 0, 0.7226], ["O", "4i", 0.1765, 0, 0.1612], ["O", "4i", 0.2371, 0, 0.8993], ["O", "4i", 0.297, 0, 0.6213], ["O", "4i", 0.3501, 0, 0.3193], ["O", "4i", 0.3872, 0, 0.0605], ["O", "4i", 0.4489, 0, 0.8077]], "relaxed_in": "r²SCAN", "starting_structure": "a guess, made by putting other elements into another crystal's structure, and relaxing or resizing it with learned potentials"}, "ground_state": {"method": "r²SCAN", "program": "dft", "energy_above_hull_meV_per_atom": 93, "magnetic_order": "none"}, "notes_on_the_results": {"notes": ["By Löwdin's projections, O1's p orbital along the axis of Vzz holds 1.70 electrons, and the two across it 1.64 each on average; O3's p orbital along the axis of Vzz holds 1.72 electrons, and the two across it 1.65 each on average; O7's p orbital along the axis of Vzz holds 1.64 electrons, and the two across it 1.68 each on average. These counts move charge from anions to cations, so they compare only between sites with like neighbours, and to about 0.03 electron. In our tests an imbalance of under 0.2 electron followed the gradient poorly.", "Where the asymmetry is near 1, Vzz's sign and axis say little."]}, "run_times": {"this_property": ["r²SCAN single point with electric field gradients (24 atoms, 120 k-points): 19 s on 16 vCPUs (AMD EPYC).", "r²SCAN single point (24 atoms, 120 k-points): 22 s on 16 vCPUs (AMD EPYC).", "Together these used 11 vCPU-minutes."]}}